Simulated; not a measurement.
{"formula": "Sr(NO3)2", "space_group": "Pa-3", "property": "the elastic constants, and the bulk, shear and Young's moduli, in a hybrid", "method": {"name": "small strains in a hybrid, starting from the crystal as relaxed in r²SCAN0", "program": "dft", "run_in": "r²SCAN0", "as_run": ["The DFT code strained the relaxed crystal in r²SCAN0. Its stresses are corrected for a coarse k-mesh by runs of r²SCAN."], "in_general": "The crystal is strained slightly along each independent direction, in the hybrid that relaxed it and its own magnetic order. Each cell's atoms are relaxed on a coarse k-mesh, and r²SCAN's change of stress on a fine one corrects for that, except in a magnetic or correlated insulator, or where a strain nearly closes r²SCAN's gap. The moduli are Hill's means at 0 K. The DFT code relaxes the crystal and each strained cell's atoms, and gives the stresses. Our own scripts combine them and fit the constants."}, "notes": ["The DFT code strained the relaxed crystal in r²SCAN0. Its stresses are corrected for a coarse k-mesh by runs of r²SCAN."], "values": {"bulk_modulus_in_GPa": 37, "shear_modulus_in_GPa": 14, "Young's_modulus_in_GPa": 36}, "structure": {"cell": {"a": 7.745}, "sites": [["Sr", "4a", 0, 0, 0], ["N", "8c", 0.341, 0.341, 0.341], ["O", "24d", 0.0289, 0.7295, 0.7816]], "relaxed_in": "r²SCAN0", "starting_structure": "a measured one from the Crystallography Open Database"}, "notes_on_the_results": {"notes": ["Elastic constants in GPa (atoms relaxed under strains of about 1%): C₁₁ = 48.1, C₁₂ = 31.5, C₄₄ = 19.0.", "A polycrystal, by Hill's mean: bulk modulus 37.1 GPa, shear modulus 13.6 GPa, Young's modulus 36.5 GPa, Poisson's ratio 0.34.", "Held at the hybrid's lattice and not its own, and with its atoms relaxed, r²SCAN gives a bulk modulus of 39.1 GPa and a shear modulus of 14.4 GPa."]}, "run_times": {"this_calculation": ["r²SCAN relaxation in a fixed cell for the elastic constants, 3 runs (36 atoms, 54 k-points): from 14 s (6 steps) to 22 s (5 steps) on 16 vCPUs (AMD EPYC), summing to 57 s.", "r²SCAN0 relaxation in a fixed cell for the elastic constants, 2 runs (36 atoms, 2×2×2 k-mesh): 18 s (3 steps) and 23 s (4 steps) on 16 vCPUs (AMD EPYC).", "r²SCAN single point for the elastic constants, 2 runs (36 atoms, 2×2×2 k-mesh): 9 s each on 4 vCPUs (AMD EPYC).", "r²SCAN single point for the elastic constants, 2 runs (36 atoms, 54 k-points): 7 s each on 16 vCPUs (AMD EPYC).", "Together these used 31 vCPU-minutes."]}}